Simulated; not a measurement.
{"title": "A matched pair for the selective deposition of Ru: Ru(EtCp)₂, with hexyne as the inhibitor, on Ru(0001) and on hydroxylated Si₃N₄", "precursor": "Ru(EtCp)₂ [bis(ethylcyclopentadienyl)ruthenium]", "inhibitor": "hexyne [3-hexyne]", "co-reactant": "H₂ [hydrogen]", "series": ["Selective deposition: Ru(EtCp)₂ [bis(ethylcyclopentadienyl)ruthenium], after each inhibitor, on two surfaces. The first is bare Ru(0001), and the second is β-Si₃N₄(0001) with 6.0 OH and 6.0 NH per nm²", "Selective deposition: Ru(EtCp)₂ [bis(ethylcyclopentadienyl)ruthenium], after hexyne [3-hexyne], on two surfaces. The first is bare Ru(0001), and the second is each member in turn"], "method": "Plane-wave PAW DFT, on periodic slabs. Learned potentials quenched any glass and proposed the poses and paths, and r²SCAN+rVV10 refined the lowest, so it gives the structures, bond lengths and charges. The other functionals' energies are single points on those structures, with hybrids only where the slab has a gap. A lower pose or path may exist, and only a few sorts of first reaction were searched. On a layer those were up to three sorts at what is left of the surface, and one attack on the inhibitor.", "known_errors": "Such calculations failed our test of whether they predict a measured selectivity. A kinetic rule, which we fixed beforehand, turned their energies into a call of growth on one surface, on the other, or with no selectivity. It was right for 22 of 50 published cases (44%), where always saying “no selectivity” is right for 25. Of the 25 selective cases it got 6 and had 3 backwards, and it called 9 of the other 25 selective. Where all the functionals agreed it was right for 19 of 38. On 24 further cases it got 11, as does that same guess. This tests the slabs, the energies and that rule together, and says nothing of any one energy's accuracy. The simpler comparisons of rates that are given here weren't tested themselves, and neither they nor the methods' agreement should be read as a forecast of whether or where a film grows. Each surface is one small, ideal patch, which is taken to stay as it is. A rate is that of the most reactive site that was found, however scarce, so a face with few such sites can seem as reactive as one with many. Steps, grain boundaries, dirt, later reactions, the precursor's decomposition in the gas and the growth of nuclei are left out, so a ratio of first steps' rates isn't a film's selectivity. This method's transition states missed our check against measurements: r²SCAN+rVV10 put 18 of 19, mostly of small molecules on silicon and metals, lower against the gas than experiments do, and was off by 0.38 eV on average (76% of their mean size, or 3.7 decades in a rate at 250 °C), and rev-vdW-DF2 by 0.30 eV (59%). A second check judged r²SCAN+rVV10's mean errors by pass marks that we fixed beforehand. Its measurements are mostly of small molecules, and its desorptions mostly of weakly bound ones, near 200 K. The 55 free-energy barriers to desorption from metals were 22% off, mostly too high, which passes, but is no better than guessing one value for all (rev-vdW-DF2 was 30% off, mostly too low, and misses). Without Au and Ag r²SCAN+rVV10's error is 32%, which would miss. The 31 on bare oxides and graphite were 18% off, which passes (rev-vdW-DF2 was 29% off, and misses). The 20 prefactors of desorption were 1.5 decades off, mostly too high, which only just passes, but is no better than guessing one value for all. The 16 free-energy barriers to a first reaction on metals were 26% off, mostly too low, which misses (rev-vdW-DF2 was 26% off, mostly too low, and misses). The 14 free-energy barriers to a layer's decomposition on metals were 51% off, mostly too high, which misses, and is no better than guessing one value for all (rev-vdW-DF2 was 50% off, and misses). The worst was four times too high, in a perfect layer that left its fragments no free site, and 3 more layers gave no value. The 10 chances that a precursor reacts at a collision were 4.2 decades off, too high in 8, which misses, and is no better than guessing one value for all (rev-vdW-DF2 was 4.0 decades off, too high in 8, and misses). About half of those references are our estimates from the dose that saturates a face, whereas the calculation is for its best site. The 12 chances that H₂ or CH₄ reacts at a collision with a metal were 1.6 decades off, too high in 12, which passes (rev-vdW-DF2 was 1.0 decades off, too high in 10, and passes). The 43 full layers' densities were 27% off, which misses. On metals the outcome was right for 42 of 43 molecules that react on heating, and 18 of 27 that leave whole, which misses. Another 5 of its slowest cases hadn't ended. No rate was checked for a precursor of Mo, Ru or Hf, on a native oxide, or for any precursor on a layer. The hydroxylated Si₃N₄ slab isn't in its lowest form. The values here count from the slab as it was prepared, unless they say otherwise.", "definitions": "Energies are electronic ones, in eV, with no zero-point term. A binding energy, a top and a reaction energy count from the surface and the molecule apart, and are negative where they lie lower. A reaction's top is its highest saddle, or what stands in for one, and its products may lie higher still. Its barrier is that top above the whole molecule's bound state, as it's given. No barrier was searched between that state and the gas or a path's start, so the desorption barrier is taken as the binding's size. A reaction's values are those of the site where its path was followed, and its product may lie lower at another. A table of the fastest reaction's rates takes each method's own fastest at each temperature. But on a layer each reaction's way in from the gas was followed too, and gives the top where it's the harder step. A layer's loss counts from the intact layer, with any co-reactant apart. It's that of one of the better-held molecules, so a weaker one may go sooner, and the last ones later. A method that has no value for it is given r²SCAN+rVV10's in the fates. Those and the uptakes are a freshly dosed layer's, before any co-reactant. A star marks what is bound to the surface, and ·H a molecule or ligand that has taken up a hydrogen.", "rates": {"about": "Rates are by transition-state theory, from each named method's energies on r²SCAN+rVV10's structures, with a value for each temperature. The spread is the range of the methods' logarithms. rev-vdW-DF2 and optB88-vdW are close kin, so their agreement shows little. Gases are ideal, with their translation, rigid rotation, symmetry number and spin. Calculated vibrations are r²SCAN+rVV10's harmonic ones, of the whole molecule and of the surface's light atoms that it engages. A small imaginary one counts as real, and any under 50 cm⁻¹ is raised to that. Estimated vibrations come from a rule of ours, which turns a gas's rigid motions into soft vibrations and is fitted to calculated ones, so their prefactors are only typical ones. On 919 calculated states, most of them outside that fit, it misses the free energy's thermal part by 12% on average (about 13-fold in a rate at 280 °C), and by far more with bulky ligands, so it's shifted to match a like calculated state where there is one. For a bulky precursor that is bonded or reacting on an insulator's layer, that shift instead comes from fits of ours to how tightly its structure is held, made on about 4,000 calculated states. With each face left out in turn, they miss those states' thermal part by 5% on average (about threefold in a rate at 250 °C). They're less sure in the most crowded states, and at a top that is no saddle. On a conductor's layer the same fits are used, and are less sure, since they were made on insulators. They're corrected there by half of their mean miss on the clean face, for that precursor or else for others. Every site is taken to cover 0.2 nm², to match the calculated one, to ignore its neighbours and to trap each molecule that strikes it while it's empty. Desorption follows from that by detailed balance. “At once” marks a constant over kT/h, about 10¹³ s⁻¹, where this theory fails and no spread is given. A reaction's rate is how fast an unreacted site is converted for good, if that were its only reaction. A product can fall back until its by-product leaves, or until a further step uses it up, which is assumed to take a second. Only the time that a site spends unreacted is counted, so a rate can exceed that step's. A layer's group that leaves as a molecule counts as lost only once it's in the gas. An H atom that splits off an arriving molecule on a metal is assumed not to return. The rate includes the wait for a molecule, so it can't exceed the collisions, and methods that all reach that limit may still differ on the barrier. Tunnelling, other conformers and a weakly bound molecule's free gliding are left out, so the spread isn't the whole error. These are single steps on an ideal face, and not rates of growth.", "celsius": [150, 250, 350], "pressures_Pa": {"precursor": 10, "inhibitor": 100, "co-reactant": 100}}, "surfaces": {"Ru(0001)": {"is": "bare Ru(0001)", "work_function_eV": {"r²SCAN+rVV10": 5.15}}, "hydroxylated Si₃N₄": {"is": "β-Si₃N₄(0001) with 6.0 OH and 6.0 NH per nm²", "note": "The crystal's own narrow channels run straight through the slab, to its held back. Its lowest empty level lies at its back.", "slab's_band_edges_from_the_vacuum_eV": {"r²SCAN+rVV10": {"highest_filled": -6.61, "lowest_empty": -1.92}, "HSE06-D3(BJ)": {"highest_filled": -7.25, "lowest_empty": -2.17}}}}, "precursor_on_the_clean_surfaces": {"Ru(0001)": {"cell": "1.01 nm², 64 atoms before the gas, 3×3 k-points and 510 eV", "doubts": ["Some of these results are doubtful; see the notes after them."], "whole_molecule": {"shortest_distances_Å": {"its Ru to the face's Ru": 2.56, "its C to the face's Ru": 2.14}, "its_most_stretched_bond": "Ru–C, by 114%", "bader_charge_of_the_bound_molecule_e": -0.38, "binding_energy_eV": {"r²SCAN+rVV10": -3.15, "rev-vdW-DF2": -2.7, "optB88-vdW": -2.62, "spread": "0.53 eV (17%)"}, "vibrations": "calculated", "desorption": {"log10_prefactor_per_second_at_250_C": 18.1, "log10_rate_constant_per_second": {"r²SCAN+rVV10": [-20.3, -13.0, -8.0], "rev-vdW-DF2": [-15.0, -8.6, -4.3], "optB88-vdW": [-14.0, -7.9, -3.7], "spread": [6.3, 5.1, 4.3]}}}, "fastest_reaction_by_r²SCAN+rVV10_at_250_C": {"equation": "Ru(EtCp)₂ → C₁₄H₁₇Ru* + H*, by C–H scission", "doubts": ["Its top is the highest structure on the lowest way through all that DFT's search calculated, and may be no true saddle.", "Some of these results are doubtful; see the notes after them."], "sort": "scission of one of its C–H bonds", "lengths_at_its_top_Å": {"C–H, parting": 1.44}, "bader_charge_of_the_gas's_atoms_at_its_end_e": -0.59, "barrier_eV": {"r²SCAN+rVV10": 0.21, "rev-vdW-DF2": 0.18, "optB88-vdW": 0.22, "spread": "0.04 eV (19%)"}, "reaction_energy_eV": {"r²SCAN+rVV10": -3.94, "rev-vdW-DF2": -3.44, "optB88-vdW": -3.31, "spread": "0.63 eV (16%)"}, "vibrations": "calculated", "log10_prefactor_per_second_at_250_C": 13.0, "notes_on_the_results": {"doubts": ["An approximate top stands in for its transition state, so its rate is rough.", "On its path the molecule comes near its periodic image, so the values include that contact."]}}, "log10_rate_of_the_fastest_reaction_per_site_per_second": {"r²SCAN+rVV10": [4.2, 4.1, 4.1], "rev-vdW-DF2": [4.2, 4.1, 4.1], "optB88-vdW": [4.2, 4.1, 4.1], "spread": [0.0, 0.0, 0.0]}, "other_reactions": [{"equation": "Ru(EtCp)₂ → Ru(EtCp)* + EtCp*", "no_result": "DFT followed it, but its top, its product or its rate was unsound, so its values are left out. As calculated it wasn't clearly faster than those that are given, though it might be."}], "notes_on_the_results": {"doubts": ["The bound molecule comes within 2.3 Å of its periodic image, so its energy includes that contact.", "The bound molecule has a bond far longer than in the gas (Ru–C, by 114%), so it's only loosely called whole. Its binding, and the barriers that count from it, are those of a molecule that has already opened or partly come apart."]}}}, "inhibitor_on_the_clean_surfaces": {"Ru(0001)": {"cell": "1.01 nm², 64 atoms before the gas, 3×3 k-points and 510 eV", "whole_molecule": {"shortest_distances_Å": {"its C to the face's Ru": 2.1}, "its_most_stretched_bond": "C–C, by 18%", "bader_charge_of_the_bound_molecule_e": -0.62, "binding_energy_eV": {"r²SCAN+rVV10": -3.57, "rev-vdW-DF2": -3.21, "optB88-vdW": -3.04, "spread": "0.53 eV (15%)"}, "vibrations": "calculated", "desorption": {"log10_prefactor_per_second_at_250_C": 18.8, "log10_rate_constant_per_second": {"r²SCAN+rVV10": [-23.7, -15.5, -10.0], "rev-vdW-DF2": [-19.3, -12.0, -7.1], "optB88-vdW": [-17.3, -10.4, -5.7], "spread": [6.4, 5.1, 4.3]}}}, "fastest_reaction_by_r²SCAN+rVV10_at_250_C": {"equation": "hexyne → C₆H₉* + H*, by C–H scission", "doubts": ["Some of these results are doubtful; see the notes after them."], "sort": "scission of one of its C–H bonds", "lengths_at_its_top_Å": {"C–H, parting": 1.59}, "bader_charge_of_the_gas's_atoms_at_its_end_e": -0.98, "barrier_eV": {"r²SCAN+rVV10": 0.36, "rev-vdW-DF2": 0.35, "optB88-vdW": 0.42, "spread": "0.07 eV (19%)"}, "top_eV": {"r²SCAN+rVV10": -3.21, "rev-vdW-DF2": -2.86, "optB88-vdW": -2.62, "spread": "0.59 eV (18%)"}, "reaction_energy_eV": {"r²SCAN+rVV10": -3.83, "rev-vdW-DF2": -3.44, "optB88-vdW": -3.21, "spread": "0.62 eV (16%)"}, "vibrations": "calculated", "log10_prefactor_per_second_at_250_C": 13.2, "notes_on_the_results": {"doubts": ["By r²SCAN+rVV10 at 250 °C its H could return within a second, so its rate holds only if that H is carried off.", "Its reaction energy is that of a lower form of the product, to which no way was calculated."]}}, "log10_rate_of_the_fastest_reaction_per_site_per_second": {"r²SCAN+rVV10": [5.5, 5.4, 5.4], "rev-vdW-DF2": [5.5, 5.4, 5.4], "optB88-vdW": [5.5, 5.4, 5.4], "spread": [0.0, 0.0, 0.0]}}, "hydroxylated Si₃N₄": {"cell": "1.50 nm², 150 atoms before the gas, 1×1 k-points and 540 eV", "whole_molecule": {"shortest_distances_Å": {"its C to the face's H": 2.1}, "bader_charge_of_the_bound_molecule_e": 0.05, "binding_energy_eV": {"r²SCAN+rVV10": -0.65, "rev-vdW-DF2": -0.57, "optB88-vdW": -0.75, "HSE06-D3(BJ)": -0.67, "ωB97M-V": -0.69, "spread": "0.18 eV (28%)"}, "vibrations": "calculated", "desorption": {"log10_prefactor_per_second_at_250_C": 16.9, "log10_rate_constant_per_second": {"r²SCAN+rVV10": [10.4, 11.7, 12.5], "rev-vdW-DF2": [11.4, 12.5, "at once"], "optB88-vdW": [9.2, 10.7, 11.7], "HSE06-D3(BJ)": [10.2, 11.5, 12.3], "ωB97M-V": [10.0, 11.3, 12.2], "spread": [2.2, 1.8, null]}}}, "fastest_reaction_by_r²SCAN+rVV10_at_250_C": {"equation": "O–H* + hexyne → O–(hexyne·H)*", "doubts": ["Some of these results are doubtful; see the notes after them."], "sort": "addition of the face's O–H across its C≡C bond", "lengths_at_its_top_Å": {"O–H, parting": 1.65, "H–C, forming": 1.17, "C–O, forming": 2.39}, "bader_charge_of_the_gas's_atoms_at_its_end_e": 0.62, "barrier_eV": {"r²SCAN+rVV10": 1.84, "rev-vdW-DF2": 1.69, "optB88-vdW": 1.73, "HSE06-D3(BJ)": 1.99, "ωB97M-V": 2.1, "spread": "0.41 eV (22%)"}, "top_eV": {"r²SCAN+rVV10": 1.19, "rev-vdW-DF2": 1.12, "optB88-vdW": 0.98, "HSE06-D3(BJ)": 1.32, "ωB97M-V": 1.41, "spread": "0.43 eV (36%)"}, "reaction_energy_eV": {"r²SCAN+rVV10": -1.48, "rev-vdW-DF2": -1.39, "optB88-vdW": -1.52, "HSE06-D3(BJ)": -1.54, "ωB97M-V": -1.47, "spread": "0.15 eV (10%)"}, "vibrations": "calculated", "log10_prefactor_per_second_at_250_C": 12.6, "notes_on_the_results": {"doubts": ["Its reaction energy is that of a lower form of the product, to which no way was calculated."]}}, "log10_rate_of_the_fastest_reaction_per_site_per_second": {"r²SCAN+rVV10": [-12.9, -10.3, -8.5], "rev-vdW-DF2": [-12.1, -9.6, -7.9], "optB88-vdW": [-10.5, -8.3, -6.8], "HSE06-D3(BJ)": [-14.4, -11.5, -9.5], "ωB97M-V": [-15.6, -12.4, -10.3], "spread": [5.1, 4.1, 3.5]}, "other_reactions": [{"equation": "N–H* + hexyne → N–(hexyne·H)*", "doubts": ["Its top is the highest structure on the lowest way through all that DFT's search calculated, and may be no true saddle."], "r²SCAN+rVV10": {"top_eV": 1.79, "reaction_energy_eV": -0.41}}]}}, "inhibitor_layers": {"Ru(0001)": {"form": "a layer of C₆H₉ from hexyne, held by C–Ru bonds (hexyne → C₆H₉* + ½ H₂)", "molecules_in_the_cell": 5, "molecules_per_nm2": 3.2, "height_Å": 4.8, "bonds_to_the_face": {"C–Ru": {"for_each_molecule": 6.4, "mean_Å": 2.18}}, "share_of_the_face_hidden_from_above": 0.94, "widest_opening_from_above_Å": 0.9, "widest_opening_with_one_missing_Å": 1.8, "energy_of_adding_the_first_eV": {"r²SCAN+rVV10": -3.16, "rev-vdW-DF2": -2.88, "optB88-vdW": -2.71, "spread": "0.45 eV (14%)"}, "loss_by_H₂": {"equation": "C₆H₉* + H₂ → hexyne + H*", "doubts": ["Some of these results are doubtful; see the notes after them."], "note": "Its top isn't given, as no sound one was located.", "reaction_energy_with_the_by_product_in_the_gas_eV": {"r²SCAN+rVV10": 1.73, "rev-vdW-DF2": 1.53, "optB88-vdW": 1.47, "spread": "0.26 eV (15%)"}, "vibrations": "calculated", "log10_rate_per_molecule_per_second": {"r²SCAN+rVV10": [-13.5, -7.6, -4.6], "rev-vdW-DF2": [-9.5, -5.5, -3.0], "optB88-vdW": [-8.5, -4.9, -2.5], "spread": [5.0, 2.7, 2.1]}, "notes_on_the_results": {"doubts": ["One of its bonds parts where no saddle was located, so its saddle is that of another stage.", "The layer is crowded, in that its weakest molecule gains 1.7 eV less than a lone one in r²SCAN+rVV10. Any one molecule's loss can relieve that, so a fast loss may only thin the layer."]}}}, "hydroxylated Si₃N₄": {"no_layer": "No layer was built, since by r²SCAN+rVV10 the whole molecule leaves within a second even at 100 °C, and no reaction that was found would leave a lasting product within an hour at 1 kPa and up to 400 °C."}}, "precursor_on_a_full_layer": {"Ru(0001)": {"not_searched": ["No attack on the inhibitor was searched, since none of the usual sorts suits it and this precursor.", "The clean face's reaction Ru(EtCp)₂ → Ru(EtCp)* + EtCp* wasn't searched here."], "whole_molecule": {"shortest_distances_Å": {"its H to an inhibitor's H": 2.15}, "height_of_its_Ru_above_the_undisturbed_layer's_highest_heavy_atom_Å": 2.7, "bader_charge_of_the_bound_molecule_e": 0.01, "binding_energy_eV": {"r²SCAN+rVV10": -0.77, "rev-vdW-DF2": -0.66, "optB88-vdW": -0.92, "spread": "0.26 eV (34%)"}, "vibrations": "estimated", "desorption": {"log10_prefactor_per_second_at_250_C": 18.2, "log10_rate_constant_per_second": {"r²SCAN+rVV10": [10.4, 11.9, 12.9], "rev-vdW-DF2": [11.7, 12.9, "at once"], "optB88-vdW": [8.6, 10.4, 11.7], "spread": [3.1, 2.5, null]}}}, "fastest_reaction_by_r²SCAN+rVV10_at_250_C": {"equation": "Ru(EtCp)₂ → C₁₄H₁₇Ru* + H*, by C–H scission", "doubts": ["Some of these results are doubtful; see the notes after them."], "sort": "scission of one of its C–H bonds", "lengths_at_its_top_Å": {"C–H, parting": 1.52}, "barrier_eV": {"r²SCAN+rVV10": 1.98, "rev-vdW-DF2": 2.14, "optB88-vdW": 2.18, "spread": "0.20 eV (10%)"}, "top_eV": {"r²SCAN+rVV10": 1.21, "rev-vdW-DF2": 1.48, "optB88-vdW": 1.26, "spread": "0.27 eV (22%)"}, "reaction_energy_eV": {"r²SCAN+rVV10": 0.69, "rev-vdW-DF2": 1.02, "optB88-vdW": 0.8, "spread": "0.33 eV (48%)"}, "vibrations": "estimated", "log10_prefactor_per_second_at_250_C": 12.6, "notes_on_the_results": {"doubts": ["By r²SCAN+rVV10 at 250 °C its H could return within a second, so its rate holds only if that H is carried off.", "Its saddle wasn't followed down to the reactants and the products."]}}, "log10_rate_of_the_fastest_reaction_per_site_per_second": {"r²SCAN+rVV10": [-14.7, -12.2, -10.5], "rev-vdW-DF2": [-17.8, -14.8, -12.7], "optB88-vdW": [-15.3, -12.7, -10.9], "spread": [3.1, 2.6, 2.2]}}}, "precursor_on_a_layer_with_one_molecule_missing": {"Ru(0001)": {"not_searched": ["No attack on the inhibitor was searched, since none of the usual sorts suits it and this precursor.", "The clean face's reaction Ru(EtCp)₂ → Ru(EtCp)* + EtCp* wasn't searched here."], "whole_molecule": {"shortest_distances_Å": {"its H to an inhibitor's H": 2.1}, "height_of_its_Ru_above_the_undisturbed_layer's_highest_heavy_atom_Å": 3.0, "bader_charge_of_the_bound_molecule_e": 0.01, "binding_energy_eV": {"r²SCAN+rVV10": -0.76, "rev-vdW-DF2": -0.66, "optB88-vdW": -0.93, "spread": "0.27 eV (36%)"}, "vibrations": "estimated", "desorption": {"log10_prefactor_per_second_at_250_C": 18.2, "log10_rate_constant_per_second": {"r²SCAN+rVV10": [10.5, 12.0, 13.0], "rev-vdW-DF2": [11.7, 13.0, "at once"], "optB88-vdW": [8.5, 10.3, 11.6], "spread": [3.2, 2.7, null]}}}, "fastest_reaction_by_r²SCAN+rVV10_at_250_C": {"equation": "Ru(EtCp)₂ → C₁₄H₁₇Ru* + H*, by C–H scission", "doubts": ["Some of these results are doubtful; see the notes after them."], "sort": "scission of one of its C–H bonds", "lengths_at_its_top_Å": {"C–H, parting": 1.55}, "barrier_eV": {"r²SCAN+rVV10": 0.94, "rev-vdW-DF2": 1.08, "optB88-vdW": 1.21, "spread": "0.27 eV (29%)"}, "top_eV": {"r²SCAN+rVV10": 0.17, "rev-vdW-DF2": 0.42, "optB88-vdW": 0.28, "spread": "0.25 eV (147%)"}, "reaction_energy_eV": {"r²SCAN+rVV10": -0.44, "rev-vdW-DF2": -0.18, "optB88-vdW": -0.35, "spread": "0.26 eV (59%)"}, "vibrations": "estimated", "log10_prefactor_per_second_at_250_C": 12.7, "notes_on_the_results": {"doubts": ["By r²SCAN+rVV10 at 250 °C its H could return within a second, so its rate holds only if that H is carried off."]}}, "log10_rate_of_the_fastest_reaction_per_site_per_second": {"r²SCAN+rVV10": [-2.3, -2.2, -2.1], "rev-vdW-DF2": [-5.2, -4.5, -4.0], "optB88-vdW": [-3.5, -3.2, -2.9], "spread": [2.9, 2.3, 1.9]}}}, "comparison": {"about": "These are calculated steps on ideal slabs, and no forecast of whether or where a film grows, even where the methods agree. A rule that we built on such steps called 22 of 50 published cases of selective deposition rightly (44%), where always saying “no selectivity” gets 25. What follows comes from the same states as the rates above. The precursor's uptake is how often an empty site gains it for at least a second. Where the bound molecule stays that long, every collision is assumed to count, less any that a calculated saddle before that state turns back. Otherwise it's the collisions times the chance of its likeliest reaction that leaves its central atom there. It has a range where a product can fall back or carry that atom off, or where the whole molecule, if it ignored its neighbours, would fill most sites but leaves within a second, as the further step that uses that state up takes a second or no time. Where r²SCAN+rVV10 has a by-product leave within that second, its calculated exit is the further step, and gives no range. By our own criterion the inhibitor stays where a lone molecule takes the layer's form within 100 s at 100 Pa, and then can't return to the gas within a second. A form that loses an H to a metal, or an acidic one to a bare metallic nitride's N or a metal's adsorbed O (whose hop to the metal is assumed), stays instead unless it's over 0.2 eV uphill in free energy, with that H adsorbed or gone as H₂ at 0.1 Pa, and always where we lack the H's energy. The layer is then taken to be complete, unless heat removes one of its molecules, or takes one over the top of a scission on a metal (other than a β hydrogen's), within a second, which may only thin it, and the precursor then has no rate. Nor has it where a form that wouldn't last crosses such a top, or loses one of two fragments other than H, sooner than it returns to the gas. Otherwise, where no form stays the surface is taken to be clean, though a few molecules may still break there, and where only another form does, whose layer wasn't calculated, the precursor has no rate. A layer is full by our own cut-off on what a further molecule gains, and a missing molecule's site is as it was before the inhibitor came. Further bonds, cross-links and reactions of a molecule's leftover ligands are left out, and only a few sorts of loss were searched. A form that has given off a by-product is assumed not to return, though on a hydroxylated oxide it might, by taking a neighbouring OH's proton.", "the_inhibitor's_fate": {"Ru(0001)": {"note": "These leave out its decomposition, which has no calculated rate.", "r²SCAN+rVV10": ["stays unless it decomposes", "stays unless it decomposes", "stays unless it decomposes"], "rev-vdW-DF2": ["stays unless it decomposes", "stays unless it decomposes", "stays unless it decomposes"], "optB88-vdW": ["stays unless it decomposes", "stays unless it decomposes", "stays unless it decomposes"]}, "hydroxylated Si₃N₄": {"r²SCAN+rVV10": ["reacts too slowly to stay", "reacts too slowly to stay", "reacts too slowly to stay"], "rev-vdW-DF2": ["reacts too slowly to stay", "reacts too slowly to stay", "reacts too slowly to stay"], "optB88-vdW": ["reacts too slowly to stay", "reacts too slowly to stay", "reacts too slowly to stay"], "HSE06-D3(BJ)": ["reacts too slowly to stay", "reacts too slowly to stay", "reacts too slowly to stay"], "ωB97M-V": ["reacts too slowly to stay", "reacts too slowly to stay", "reacts too slowly to stay"]}}, "log10_of_the_precursor's_uptake_on_Ru(0001)_over_that_on_hydroxylated Si₃N₄": {"without the inhibitor": {"r²SCAN+rVV10": [23.1, 18.5, 15.3], "rev-vdW-DF2": [22.0, 17.6, 14.6], "optB88-vdW": [19.1, 15.2, 12.5], "spread": [4.0, 3.3, 2.8]}}, "at_250_C": {"the inhibitor": "By r²SCAN+rVV10, on Ru(0001) the inhibitor stays unless it decomposes, and on hydroxylated Si₃N₄ it reacts too slowly to stay. On Ru(0001) one more molecule would still lower the free energy, by about 0.1 eV, so a real layer may be denser, and may block better. On Ru(0001) no rate is given for the layer's loss by heat. The film's own surface is like Ru(0001), so in this model further doses of the inhibitor would fare on the film as they do there.", "without the inhibitor": "By r²SCAN+rVV10, on Ru(0001) the precursor binds by 3.2 eV and stays, and is assumed to be taken up at every collision, which is an upper limit, as any barrier on its way in is left out. On Ru(0001) its bound state already has a bond far longer than in the gas, and so is partly reacted. On hydroxylated Si₃N₄ the precursor is taken up by reacting (O–H* + Ru(EtCp)₂ → O–Ru(EtCp)* + EtCpH), at under 10^-10 s⁻¹. On hydroxylated Si₃N₄ that reaction may have an easier way than the one that is given, so the rate may be too low. Its calculated uptake is at least tenfold faster on Ru(0001) by all 3 methods."}}}